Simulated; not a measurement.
{"formula": "Y2Cu2O5", "space_group": "C2/m", "property": "electronic permittivity and Born charges", "method": {"name": "HSE06 perturbation theory, with the ions held, on the structure from r²SCAN, in its magnetic order and averaged over that order's domains", "program": "dft", "known_error": "In our tests of HSE06 on 15 magnetic insulators, beside four in which it gave no value or didn't finish, the electronic permittivity was typically 6% from the measured one, and no crystal's mean error was much over 10%, except in two compounds of Eu, whose values were 20 and 51% too high."}, "notes": ["The indices and the reflectance, at normal incidence, hold well below the gap and above the vibrations, and the polarisability is by Clausius and Mossotti's relation. A single permittivity is a mean over directions, and the single index and the reflectance follow from the mean electronic permittivity. The principal indices are listed lowest first, and the birefringence is their spread.", "Tensors have x along a and y in the plane of a and b, and a Born tensor is that of the atom at its site's listed position, with a row for each direction of the field. An element's sites are numbered in the structure's order.", "The structure's stability wasn't tested in HSE06.", "The remaining notes are on the crystal's structure and ground state.", "r²SCAN can choose the wrong magnetic order, or give one to a crystal that really has none."], "caution": "Some of these results are doubtful; see the notes after them.", "structure": {"cell": {"a": 12.34, "b": 3.894, "c": 4.89, "beta": 111.68}, "sites": [["Y", "4i", 0.3816, 0, 0.0977], ["Cu", "4i", 0.1033, 0, 0.3983], ["O", "2a", 0, 0, 0], ["O", "4i", 0.1903, 0, 0.8042], ["O", "4i", 0.4096, 0, 0.6245]], "relaxed_in": "r²SCAN", "starting_structure": "a calculated one from the Alexandria database"}, "values": {"electronic_permittivity": 4.68, "refractive_index": 2.16, "principal_refractive_indices": [1.932, 2.176, 2.363], "birefringence": 0.431, "reflectance_below_the_gap": 0.135, "electronic_polarisability_Å3_per_formula_unit": 14.4, "electronic_permittivity_tensor": [[3.78, 0, 0.21], [0, 5.58, 0], [0.21, 0, 4.69]], "born_charges_e": [{"site": "Y", "mean": 3.86, "tensor": [[3.94, 0, -0.02], [0, 3.91, 0], [0.01, 0, 3.74]]}, {"site": "Cu", "mean": 1.81, "tensor": [[0.77, 0, 0.39], [0, 2.49, 0], [0.46, 0, 2.16]]}, {"site": "O1", "mean": -2.14, "tensor": [[-1.7, 0, 0], [0, -2.23, 0], [-0.17, 0, -2.48]]}, {"site": "O2", "mean": -2.37, "tensor": [[-2.23, 0, -0.51], [0, -2.37, 0], [-0.56, 0, -2.51]]}, {"site": "O3", "mean": -2.23, "tensor": [[-1.63, 0, 0.14], [0, -2.91, 0], [0.18, 0, -2.15]]}]}, "ground_state": {"method": "r²SCAN", "program": "dft", "energy_above_hull_meV_per_atom": 61, "magnetic_order": "antiferromagnetic"}, "notes_on_the_results": {"notes": ["Where the gap without exact exchange is narrow or closed, as it is here, HSE06's electronic permittivity can be far off.", "The remaining notes are on the crystal's structure and ground state.", "Another structure of this formula, a measured one (COD 1539599) in space group Pna2_1, lies 30 meV per atom below the crystal.", "Without a U, the gap in r²SCAN of a compound with moments on an open d shell can be several times too narrow."]}, "run_times": {"this_property": ["HSE06 single point (18 atoms, 48 k-points, spin-polarised): 2.1 min on 16 vCPUs (Intel Xeon).", "HSE06 DFPT permittivity and Born charges with their ground state (18 atoms, 48 k-points, further k-points of its own for the field's response, spin-polarised): 22 min on 32 vCPUs (Intel Xeon).", "Together these used 12 vCPU-hours."]}}